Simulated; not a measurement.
{"film": "ZrAl3", "face": "D0₂₃-ZrAl₃(110)", "precursor": "ZrF4", "co_reactants": ["AlI3", "H2"], "about": "A calculated cycle of thermal atomic layer deposition (ALD), in growth on one face of the film itself, so it says nothing of nucleation on another material. Its values are calculated, and use a measurement only where they say so. The precursor and the process may never have been tried, and volatility wasn't calculated. * marks an adsorbed species, (g) a gas and (s) a solid. Formulas show which atoms are joined, and no multiple bonds.", "caveat": "In rev-vdW-DF2's tests of this slab with Cl, CO and an adatom, a finer k-mesh than the energies' moved an energy of adsorption by up to 0.03 eV (1.9%), a wider cell (where the site was the same) by 0.01 eV (0.7%), and more held layers by 0.05 eV (3.6%), where the percentages are of those energies' mean size. The film is taken to be this form of the crystal, though it may grow in another, or be amorphous.", "series": ["Thermal ALD on D0₂₃-ZrAl₃(110) with AlI3 and then H2, in which the metal's precursor changes", "Thermal ALD on D0₂₃-ZrAl₃(110) from ZrF4, in which the co-reactant changes", "Thermal ALD from ZrF4 and AlI3 and then H2, in which the film or its face changes"], "conditions": "ZrF4 at 10 Pa for 2 s, then AlI3 at 100 Pa for 10 s, then H2 at 100 Pa for 10 s, each followed by 5 s in vacuum. Single ZrF4 units are in equilibrium with larger molecules, which are taken to land as such units with no barrier. Single AlI3 units are in equilibrium with larger molecules, which are taken to land as such units with no barrier.", "method": {"slab": "The slab was cut from the crystal at rev-vdW-DF2's lattice (a = 4.007, c = 17.296 Å), and is 8.6 Å thick, with its lowest 57% of atoms held and Al outermost. In rev-vdW-DF2 it had the lowest surface energy of 26 endings of 5 low-index faces that aren't polar, each in its smallest cell, at chemical potentials midway between those of the film's equilibria with its two neighbouring solids.", "dft": "Plane-wave PAW DFT in our DFT code. Each adsorbed fragment and each step was calculated alone on a slab about 11 to 14 Å wide. Learned potentials proposed poses and paths, and rev-vdW-DF2 gave the structures and the adsorbates' harmonic vibrations. r²SCAN+rVV10, optB88-vdW and RPBE are single points on those. optB88-vdW is close kin to rev-vdW-DF2, so their agreement shows little. RPBE has no dispersion, and can leave a molecule unbound on those structures, which acts as a false barrier to its landing, so its kinetics means little for bulky precursors.", "network": "The steps were listed by rule: the loss of each ligand, the scissions of small fragments, chosen transfers of H and of ligands, and the ways to volatile products. A step outside that list may be faster. A metal complex or silane that any of our cycles doses is taken only in the pose in which it lands, even where a step makes it on the face. Some have a form that is lower by 0.2 to about 2 eV, so such a step can be far too slow. The co-reactant by itself runs on all this cycle's steps, which depend on the precursor's ligands, so its own deposit, and whether growth counts as self-limited, can differ greatly between cycles on one face.", "rates": "Harmonic transition-state theory, on the adsorbates' own modes less a saddle's lowest, with those under 50 cm⁻¹ raised to that, and ideal gases with their full entropy. There's no tunnelling, and equivalent paths count once. Diffusion and a molecule's landing in its adsorbed state are assumed to have no barrier. An atom joins or leaves a solid, with no barrier, as a bare adatom. On a flat face a lone one usually lies well above the solid, so the last ligand may leave more easily at a real step or island. A metal atom can also do so with one of the face's O, as at a kink, and in a further run with one halogen. Either can give etching, which may or may not be real. Where DFT's layers of a compound film's own elements, or of Al or Zn, gather into islands, atoms also pass straight between those and the solids, which can speed etching as well as growth, though a step's values are a lone adatom's. Other atoms first have to leave theirs.", "simulation": "Our own mean-field rate equations, with 15 sites a nm² and nothing fitted to measurements, ran from the clean face for up to 100 cycles. Residues can go on building up for thousands, so even a growth that isn't marked as still changing may later fall, or stop. By-products never return, one with a metal, Si or B but no C or H leaves no faster than its vapour pressure in that functional allows (where it isn't also a reactant, and the calculated solids and 100 Pa of O2 can make it up; RPBE's is often many powers of ten above the others', and can give false etching), and the face keeps its structure. In a cycle, residues stay on top and block the face, and a solid that their chemical potentials favour is only noted. The precursor was also run by itself, on the steps that all its cycles on this face share, and once more with its metal's carbides, nitrides, oxides and phosphides free to grow and one atomic layer of the film within reach. Any carbon of its own can also become graphite, with no barrier, in a third such run, and in no other. In those three its own O, and its N except on a nitride, are crowded as its other fragments are. No other solid has a surface of its own, so the model can miss the growth of an oxide that ends a real window. The cycles ended sooner only where they repeated exactly, or were very slow to integrate. Any others are marked as still changing if their deposit varied by over 5% plus 0.005 atoms a nm² in the last 30, unless they swing. A swing's mean can depend on the time steps. The metal and each calculated compound of the film's two elements can grow, with no barrier to nucleation or to mixing, though a bare metal atom reaches a compound only through its pure solid, and one atomic layer of the earlier film can react in each cycle, or in the whole of a reactant's run by itself. Many windows rest on that depth. Bare foreign adatoms that are under 1e-20 a site name no solid, unless the face also holds islands of them, or bare carbon chains.", "crowding": "A fragment's binding weakens as in DFT's layers of it, or of one with the same two or more atoms other than H, and steeply beyond the densest, which a small cell can make too sharp for a large ligand. Any other, and NH3, is raised by the layer's spreading pressure times its van der Waals footprint, and if it's volatile by at most its binding. Any attraction in DFT's layers is left out, unless single atoms gather into islands. A gas with a calculated vapour pressure counts as volatile above 1e-4 Pa, a sharp switch that can itself start or stop the growth. Only this cycle's own layers lend their curves, so another cycle on this face may crowd the same fragment differently. A molecule that may lie on top of the layer takes almost no room, so one that evaporates slowly can pile up past a layer. A metal complex's saddle is raised as its reactants are, and any other by the mean of its two sides. There are no hydrogen bonds between unlike species, so NH3 and H2O are hindered too much. In 5678 of our rev-vdW-DF2 calculations of a fragment or a saddle in a layer of another, made after this rule was chosen, the mean rise was 0.52 eV, and 0.80 eV by this rule, whose mean error was 0.50 eV (77% of the rises' mean size). 40% of those layers were of O, CO, Cl or F, and 75% on pure metals. A full layer can jam, since a step's products need their whole size in it, which can give a false lack of growth. Growth can be very sensitive to those sizes: making one residue 7% smaller cut one cycle's a hundredfold, and giving fragments that differ only in H their own sizes, in place of one, moved some onsets by over 200 K, in several functionals alike. The model also assumes that H crowds only H, that bare metal atoms crowd only each other, that a co-reactant's own O, N, halogen, Si, B, Al or Zn species crowd only each other (but for O beside a halide or oxide precursor), and that all the rest crowd each other. In DFT's layers those groups do crowd each other. The assumption stands in for a real layer's defects and for reactions on top of it, so the groups' amounts can add up to more than a real face holds. One further run has a single group."}, "checks_against_measurements": ["This model missed our pass mark against published processes (70% of each outcome right, and temperatures within 50 K, better than guessing their median and 75% in order). So did an earlier version, whose cases guided its changes. It ran at its own doses, on flat faces, and is fitted to no case, but wasn't built blind to any. Growth counted, self-limited or not, at any temperature that the paper tried, unless one foreign solid stayed favoured. The figures are rev-vdW-DF2's. Its new cases are too few for a pass. Of 6 processes that grew the metal, it grew it in 3, but all of those are just old cases with one more dose. In 6 that grew an oxide or a nitride, it grew no metal, but nothing else either. For 7 precursors, its temperatures of decomposition were a mean 219 K from the published ones (42% of the absolute temperature; +162 K with its sign), or 120 K (23%; +40 K) if their carbon can become graphite, against 85 K for guessing their median. Many of the published ones are only upper bounds, and one is disputed. On the old cases, which are no test of the changes, it grew the metal in 19 of the 24 that did (RPBE in 4, and rev-vdW-DF2 in 2 if every adsorbate crowds every other), and wrongly in 3 of the 11 that didn't. It was off by 78 K (16%; +58 K) in 18 lowest reported temperatures of growth, against 47 K for guessing, and by 267 K (50%; +255 K) in 8 of decomposition, or 126 K (24%; +37 K) with graphite, against 86 K. Temperatures outside 50 to 650 °C count as those ends, and without graphite 9 of the 15 precursors didn't decompose below 650 °C. Most of the processes that grew the metal burn the ligands of Ru, Rh or Ir, and none confirms the model's growth from a chloride, or of a silicide or an aluminide.", "The model also missed our pass mark on published processes for Co, Cu, Ni, Pt, W and four nitrides, with no silicide or aluminide among them. They were listed beforehand, but the model was then changed after runs on closely related cycles, and a few weren't calculated. In rev-vdW-DF2 it grew the metal in 13 of 15 that did (7 if every adsorbate crowds every other, and 4 in RPBE), though two of those were only a Cu precursor's own decomposition. The count stayed at 13 until more of nitrogen's steps were added, which made it 14, but that came after these results had been seen, so the gain is no test. It grew the metal in just 2 of 12 more that had been set aside as poorer tests. It grew a conducting nitride in 2 of 10 that did, and only from 450 °C. Of 28 that gave an oxide, another nitride or nothing, it wrongly grew the conductor in 11 (4 with that crowding), and nothing in 14. With O₂ or O₃ as the only co-reactant, all 12 processes of Co, Cu, Ni and W really gave oxides, but it gave the metal in 7. It was off by a mean 122 K (23% of the absolute temperature; +89 K with its sign) in 11 lowest reported temperatures of growth, most of all on the nitrides, against 79 K for guessing their median. In 11 temperatures of decomposition, many only bounds and none on Cu or Ni, it was off by 264 K (51%; +264 K), or 135 K (26%; +84 K) with graphite, against 66 K. Those figures count as 650 °C the 2 that didn't grow below that, and the 7 that didn't decompose (1 with graphite).", "Against the tabulated enthalpies of 26 whole reactions of 12 precursors (halides, carbonyls and RuO₄), for each molecule of precursor, the mean absolute error was 1.57 eV (47% of the mean size) in rev-vdW-DF2, 1.59 (47%) in r²SCAN+rVV10, 1.94 (57%) in optB88-vdW and 1.76 (52%) in RPBE. Every one was too far uphill in every method, so the methods' spread doesn't show this error. VASP repeated three of them in all but RPBE, and was a further 0.05 to 0.36 eV uphill (2% to 13% of the error). In rev-vdW-DF2, 93 differences between them of over 0.3 eV (5.1 on average) were 15% off, and 95% had the right sign. So rev-vdW-DF2 missed our pass mark (0.5 eV and 15%). For 3 that burn two precursors' ligands, the mean absolute error was 5.53 eV (8.9% of the mean size) in rev-vdW-DF2, 4.46 (7.1%) in r²SCAN+rVV10, 5.67 (9.1%) in optB88-vdW and 4.88 (7.8%) in RPBE. So rev-vdW-DF2 missed our pass mark (the same).", "Against 15 barriers of small molecules on Ru, Rh, Ir and NiAl, derived from measurements (three are those of functionals that match molecular beams, one of them RPBE), the mean absolute error was 0.41 eV (46% of the mean size) in rev-vdW-DF2, 0.50 (55%) in r²SCAN+rVV10, 0.35 (39%) in optB88-vdW and 0.16 (18%) in RPBE. On average rev-vdW-DF2 put the 7 from the gas 0.56 eV (77%) too low, the 5 splittings on the surface 0.29 eV (31%) too low and the 3 recombinations 0.28 eV (22%) too high. In rev-vdW-DF2, 29 differences between them of over 0.2 eV (0.87 on average) were 58% off, and 86% had the right sign. So rev-vdW-DF2 missed our pass mark (0.2 eV and 25%, with differences under 50% off and 85% right in sign). RPBE met it. Trends between faces are barely tested. No measured case had a halogen, a precursor or a large ligand, or was on Mo or a silicide.", "Against 9 binding energies of H, O and small molecules on Ru, Rh and Ir, derived from measurements, the mean absolute error was 0.33 eV (29% of the mean size) in rev-vdW-DF2, 0.49 (43%) in r²SCAN+rVV10, 0.33 (29%) in optB88-vdW and 0.29 (25%) in RPBE. In rev-vdW-DF2, all of them were too strong. RPBE's error is mostly that of NH₃ and two alkanes, which it binds too weakly or not at all. In rev-vdW-DF2, 7 differences between them of over 0.2 eV (0.61 on average) were 25% off, and 100% had the right sign. So rev-vdW-DF2 missed our pass mark (0.2 eV and 25%, with differences under 50% off and 85% right in sign). Trends between faces are barely tested. No measured case had a halogen, a precursor or a large ligand, or was on Mo or a compound."], "this_network": {"fragments": 37, "steps": {"with a saddle": 46, "with no saddle on their lowest proposed path": 3, "dropped, since a fragment of theirs falls apart by itself": 1, "left out for want of a value": 1}, "layers": 6, "left_out": ["AlI* + H* → Al* + HI*"]}, "how_steps_are_given": "Each functional's list is the reaction energy and the barrier (electronic, in eV), and log10 of the rate constant per second at 200, 300 and 400 °C. All are for the bare face, and count from reactants that lie apart, so crowding changes them. A rate is the constant times each reactant's coverage, and a landing's is for one site at its dose's pressure. The bonds and the prefactor are rev-vdW-DF2's, and the prefactor goes with the electronic barrier at 300 °C. The lists of fastest steps rank only scissions, chosen transfers and desorption, and not additions or most other reverse steps, which may be faster.", "cycle": {"simulation": "rev-vdW-DF2's at 400 °C", "outcome": "etching; a dose converts or removes nearly all of the main solid within reach, so the amounts may depend on that assumed depth", "route": "A closed route for one unit of film, which doesn't run at any useful rate. It's pieced together from the commonest steps in any of that simulation's cycles, with a preference for taking up a co-reactant and for ordinary by-products.", "net": {"reaction": "ZrF4(g) + 7/2 [AlI3]2(g) + 21/2 H2(g) → ZrAl3(s) + 4 AlF(g) + 21 HI(g)", "electronic energy, and free energy at 200, 300 and 400 °C with each gas at 1 bar, in eV": {"rev-vdW-DF2": [27.16, 19.05, 17.55, 16.07], "r²SCAN+rVV10": [30.12, 22.02, 20.51, 19.04], "optB88-vdW": [28.41, 20.31, 18.8, 17.33], "RPBE": [25.74, 17.64, 16.14, 14.66]}, "agreement": "The functionals agree on the sign at 300 °C, where they differ by up to 4.37 eV, or 24% of its mean size."}, "doses": [{"dose": "ZrF4", "sum": "6 ZrAl3(s) + ZrF4(g) → 7 ZrAl2(s) + 4 AlF(g)", "steps": [{"step": "ZrF4(g) → ZrF4*", "rev-vdW-DF2": [-2.19, 0.0, 3.8, 3.8, 3.7], "r²SCAN+rVV10": [-2.58, 0.0, 3.5, 3.7, 3.7], "optB88-vdW": [-2.27, 0.0, 3.8, 3.8, 3.7], "RPBE": [-1.07, 0.0, 3.8, 3.8, 3.7]}, {"step": "ZrAl3(s) → ZrAl2(s) + Al*", "times": "6", "reaction_energy_eV": {"rev-vdW-DF2": 0.38, "r²SCAN+rVV10": 0.33, "optB88-vdW": 0.37, "RPBE": 0.32}}, {"step": "ZrF4* + Al* → ZrF3* + AlF*", "note": "Its top is the highest of several saddles.", "rev-vdW-DF2": [1.01, 1.27, -0.6, 1.7, 3.4], "r²SCAN+rVV10": [1.02, 1.37, -1.7, 0.9, 2.7], "optB88-vdW": [1.03, 1.26, -0.5, 1.8, 3.5], "RPBE": [0.69, 1.25, -0.4, 1.9, 3.6], "bonds_at_the_saddle": "Zr–F 3.41 Å, F–Al 1.69 Å", "log10_prefactor": 12.9}, {"step": "ZrF3* → ZrF2* + F*", "rev-vdW-DF2": [-0.03, 0.7, 5.7, 7.0, 8.0], "r²SCAN+rVV10": [0.0, 0.81, 4.6, 6.1, 7.2], "optB88-vdW": [0.0, 0.69, 5.8, 7.1, 8.0], "RPBE": [-0.06, 0.63, 6.5, 7.7, 8.5], "bonds_at_the_saddle": "Zr–F 3.90 Å", "log10_prefactor": 13.2}, {"step": "ZrF2* → ZrF* + F*", "rev-vdW-DF2": [0.15, 0.91, 3.3, 5.0, 6.2], "r²SCAN+rVV10": [0.18, 1.05, 1.9, 3.8, 5.2], "optB88-vdW": [0.15, 0.88, 3.7, 5.3, 6.4], "RPBE": [0.12, 0.82, 4.3, 5.8, 6.9], "bonds_at_the_saddle": "Zr–F 3.91 Å", "log10_prefactor": 13.0}, {"step": "ZrF* → Zr* + F*", "rev-vdW-DF2": [0.7, 1.42, -2.9, -0.3, 1.6], "r²SCAN+rVV10": [0.66, 1.47, -3.5, -0.7, 1.2], "optB88-vdW": [0.7, 1.38, 0.0, 1.8], "RPBE": [0.84, 1.51, -3.9, -1.1, 0.9], "bonds_at_the_saddle": "Zr–F 4.03 Å", "log10_prefactor": 12.2}, {"step": "Al* + F* → AlF*", "times": "3", "rev-vdW-DF2": [0.29, 0.55, 7.1, 8.1, 8.8], "r²SCAN+rVV10": [0.26, 0.7, 5.6, 6.8, 7.8], "optB88-vdW": [0.28, 0.52, 7.5, 8.4, 9.1], "RPBE": [0.17, 0.51, 7.6, 8.5, 9.2], "bonds_at_the_saddle": "Al–F 2.50 Å", "log10_prefactor": 13.0}, {"step": "AlF* → AlF(g)", "times": "4", "rev-vdW-DF2": [1.65, 1.65, -1.4, 3.5], "r²SCAN+rVV10": [2.15, 2.15, -6.7, -2.9, -0.2], "optB88-vdW": [1.55, 1.55, -0.3, 4.3], "RPBE": [1.51, 1.51, 0.1, 2.8, 4.6], "log10_prefactor": 16.0}, {"step": "Zr* → Zr(s)", "reaction_energy_eV": {"rev-vdW-DF2": -0.55, "r²SCAN+rVV10": -0.43, "optB88-vdW": -0.56, "RPBE": -0.34}}, {"step": "3/2 Zr(s) + Al* → 1/2 Zr3Al2(s)", "times": "2/3", "reaction_energy_eV": {"rev-vdW-DF2": -1.01, "r²SCAN+rVV10": -1.18, "optB88-vdW": -1.0, "RPBE": -1.01}}, {"step": "1/4 Zr3Al2(s) + Al* → 3/4 ZrAl2(s)", "times": "4/3", "reaction_energy_eV": {"rev-vdW-DF2": -0.73, "r²SCAN+rVV10": -0.88, "optB88-vdW": -0.7, "RPBE": -0.7}}]}, {"dose": "AlI3", "sum": "7 ZrAl2(s) + 7/2 [AlI3]2(g) → 7 ZrAl3(s) + 21 I*", "steps": [{"step": "[AlI3]2(g) → 2 AlI3*", "times": "7/2", "rev-vdW-DF2": [-4.11, 0.0, 3.1, 1.4, 0.2], "r²SCAN+rVV10": [-4.07, 0.0, 4.0, 1.1], "optB88-vdW": [-3.98, 0.0, 3.4, 1.7, 0.4], "RPBE": [-2.38, 0.0, -0.9, -1.9, -2.6]}, {"step": "AlI3* → AlI2* + I*", "times": "7", "note": "Its lowest proposed path had no saddle. Any further barrier is the height of a pose on that path over the lowest one.", "rev-vdW-DF2": [-0.28, 0.0, 13.0, 13.1, 13.1], "r²SCAN+rVV10": [-0.32, 0.0, 13.0, 13.1, 13.1], "optB88-vdW": [-0.27, 0.0, 13.0, 13.1, 13.1], "RPBE": [-0.39, 0.0, 13.0, 13.1, 13.1], "log10_prefactor": 13.1}, {"step": "AlI2* → AlI* + I*", "times": "7", "rev-vdW-DF2": [0.06, 0.16, 10.7, 11.0, 11.2], "r²SCAN+rVV10": [-0.01, 0.18, 10.6, 10.9, 11.1], "optB88-vdW": [0.06, 0.16, 10.7, 11.0, 11.2], "RPBE": [-0.03, 0.15, 10.9, 11.1, 11.3], "bonds_at_the_saddle": "Al–I 3.10 Å", "log10_prefactor": 12.4}, {"step": "AlI* → Al* + I*", "times": "7", "rev-vdW-DF2": [-0.43, 0.19, 10.5, 10.8, 11.1], "r²SCAN+rVV10": [-0.4, 0.29, 9.3, 9.9, 10.3], "optB88-vdW": [-0.41, 0.19, 10.4, 10.8, 11.0], "RPBE": [-0.36, 0.25, 9.8, 10.2, 10.6], "bonds_at_the_saddle": "Al–I 3.12 Å", "log10_prefactor": 12.5}, {"step": "ZrAl2(s) + Al* → ZrAl3(s)", "times": "7", "reaction_energy_eV": {"rev-vdW-DF2": -0.38, "r²SCAN+rVV10": -0.33, "optB88-vdW": -0.37, "RPBE": -0.32}}]}, {"dose": "H2", "sum": "21/2 H2(g) + 21 I* → 21 HI(g)", "steps": [{"step": "H2(g) → H2*", "times": "21/2", "rev-vdW-DF2": [-0.06, 0.0, 5.8, 5.7, 5.7], "r²SCAN+rVV10": [-0.05, 0.0, 5.8, 5.7, 5.7], "optB88-vdW": [-0.07, 0.0, 5.8, 5.7, 5.7], "RPBE": [0.01, 0.01, 5.8, 5.7, 5.7]}, {"step": "H2* → 2 H*", "times": "21/2", "note": "Its top is the highest of several saddles.", "rev-vdW-DF2": [-0.5, 0.49, 5.4, 6.1, 6.6], "r²SCAN+rVV10": [-0.6, 0.51, 5.2, 6.0, 6.5], "optB88-vdW": [-0.48, 0.59, 4.4, 5.3, 5.9], "RPBE": [-0.38, 0.65, 3.7, 4.7, 5.4], "bonds_at_the_saddle": "H–H 1.08 Å", "log10_prefactor": 10.4}, {"step": "H* + I* → HI*", "times": "21", "rev-vdW-DF2": [1.87, 1.87, -6.7, -3.2, -0.8], "r²SCAN+rVV10": [2.04, 2.04, -8.5, -4.7, -2.1], "optB88-vdW": [1.9, 1.9, -6.9, -3.4, -1.0], "RPBE": [1.81, 1.82, -6.1, -2.8, -0.4], "bonds_at_the_saddle": "I–H 1.78 Å", "log10_prefactor": 13.3}, {"step": "HI* → HI(g)", "times": "21", "rev-vdW-DF2": [0.38, 0.38, 10.7, 11.4, 11.8], "r²SCAN+rVV10": [0.36, 0.36, 11.0, 11.6, 12.0], "optB88-vdW": [0.41, 0.41, 10.5, 11.2, 11.6], "RPBE": [0.03, 0.03, 13.0, 13.1, 13.1], "log10_prefactor": 14.7}]}]}, "competing_reactions": {"fastest_steps_of_each_reactant_and_ligand": {"ZrF4*": [{"step": "ZrF4* + AlI2* → AlFI2* + ZrF3*", "rev-vdW-DF2": [0.54, 0.84, 4.5, 6.1, 7.2], "r²SCAN+rVV10": [0.52, 0.9, 3.9, 5.6, 6.8], "optB88-vdW": [0.52, 0.83, 4.6, 6.2, 7.3], "RPBE": [0.37, 0.63, 6.8, 8.0, 8.8], "bonds_at_the_saddle": "Zr–F 3.41 Å, F–Al 1.86 Å", "log10_prefactor": 13.5}, {"step": "ZrF4* → ZrF3* + F*", "rev-vdW-DF2": [0.73, 1.06, 2.7, 4.7, 6.1], "r²SCAN+rVV10": [0.76, 1.22, 1.0, 3.3, 4.9], "optB88-vdW": [0.75, 1.09, 4.4, 5.8], "RPBE": [0.52, 0.83, 5.1, 6.7, 7.8], "bonds_at_the_saddle": "Zr–F 3.35 Å", "log10_prefactor": 14.0}, {"step": "ZrF4* + Al* → ZrF3* + AlF*", "values": "as above"}, {"step": "ZrF4* → ZrF4(g)", "rev-vdW-DF2": [2.19, 2.19, -4.8, -0.9, 1.8], "r²SCAN+rVV10": [2.58, 2.58, -9.0, -4.4, -1.2], "optB88-vdW": [2.27, 2.27, -5.7, -1.7, 1.1], "RPBE": [1.07, 1.07, 7.1, 8.9, 10.2], "log10_prefactor": 18.3}], "AlI3*": [{"step": "AlI3* → AlI2* + I*", "values": "as above"}, {"step": "ZrF4* + AlI3* → AlFI3* + ZrF3*", "note": "In DFT further bonds parted beyond its top.", "rev-vdW-DF2": [0.5], "r²SCAN+rVV10": [1.48, 1.48, -2.2, 0.7, 2.7], "optB88-vdW": [1.35, 1.35, -0.8, 1.8, 3.7], "RPBE": [1.04, 1.31, -0.4, 2.0, 3.7], "bonds_at_the_saddle": "Zr–F 2.89 Å, F–Al 1.98 Å", "log10_prefactor": 13.7}, {"step": "AlI3* → AlI3(g)", "rev-vdW-DF2": [2.56, 2.56, -9.4, -4.8, -1.6], "r²SCAN+rVV10": [2.6, 2.6, -9.8, -5.2, -2.0], "optB88-vdW": [2.51, 2.51, -8.9, -4.4, -1.3], "RPBE": [1.51, 1.51, 1.8, 4.4, 6.2], "log10_prefactor": 17.7}], "H2*": [{"step": "H2* → H2(g)", "rev-vdW-DF2": [0.06, 0.06, 11.4, 11.4, 11.3], "r²SCAN+rVV10": [0.05, 0.05, 11.5, 11.4, 11.4], "optB88-vdW": [0.07, 0.07, 11.3, 11.3, 11.2], "RPBE": [-0.01, 0.0, 12.1, 11.9, 11.8], "log10_prefactor": 11.9}, {"step": "H2* → 2 H*", "values": "as above"}, {"step": "H2* + F* → HF* + H*", "note": "Its lowest proposed path had no saddle. Any further barrier is the height of a pose on that path over the lowest one.", "rev-vdW-DF2": [1.38, 1.52, -5.4, -0.5], "r²SCAN+rVV10": [1.42, 1.57, -6.0, -3.0, -0.8], "optB88-vdW": [1.49, 1.63, -6.6, -3.5, -1.3], "RPBE": [1.34, 1.53, -5.5, -2.6, -0.5], "log10_prefactor": 10.9}]}, "the_precursor_alone": {"about": "One dose and purge of the precursor on the clean face at 400 °C, in rev-vdW-DF2's simulation.", "gases_given_off_less_taken_up_per_nm2": {"AlF(g)": 2.2, "ZrF4(g)": -0.69, "AlF3(g)": 0.093}, "left_on_each_nm2": {"F*": 0.26}, "one_of_its_routes": "6 ZrAl3(s) + ZrF4(g) → 7 ZrAl2(s) + 4 AlF(g)", "steps": [{"step": "ZrF4(g) → ZrF4*", "values": "as above"}, {"step": "ZrF4* → ZrF3* + F*", "values": "as above"}, {"step": "ZrF3* → ZrF2* + F*", "values": "as above"}, {"step": "ZrF2* → ZrF* + F*", "values": "as above"}, {"step": "ZrF* → Zr* + F*", "values": "as above"}, {"step": "Zr* → Zr(s)", "values": "as above"}, {"step": "ZrAl3(s) → ZrAl2(s) + Al*", "times": "6", "values": "as above"}, {"step": "1/2 Zr(s) + Al* → 1/2 ZrAl2(s)", "times": "2", "reaction_energy_eV": {"rev-vdW-DF2": -0.83, "r²SCAN+rVV10": -0.98, "optB88-vdW": -0.8, "RPBE": -0.8}}, {"step": "Al* + F* → AlF*", "times": "4", "values": "as above"}, {"step": "AlF* → AlF(g)", "times": "4", "values": "as above"}]}, "by_thermodynamics": {"about": "Each reactant's most favourable overall reaction by itself or with the film, whatever its rate, among the calculated solids and this network's gases, by rev-vdW-DF2's free energy at 300 °C.", "ZrF4": {"reaction": "10/3 ZrAl3(s) + ZrF4(g) → 13/3 ZrAl2(s) + 4/3 AlF3(s)", "electronic energy, and free energy at 200, 300 and 400 °C with each gas at 1 bar, in eV": {"rev-vdW-DF2": [-2.76, -1.52, -1.28, -1.04], "r²SCAN+rVV10": [-3.92, -2.67, -2.43, -2.2], "optB88-vdW": [-3.13, -1.89, -1.65, -1.41], "RPBE": [-1.26, -0.02, 0.22, 0.46]}, "agreement": "The functionals disagree on the sign at 300 °C, where they differ by up to 2.65 eV, or 190% of its mean size."}, "AlI3": "none", "H2": "none"}, "decomposition_in_the_gas": {"method": "Single points in Gaussian bases in our DFT code, on PBE0-D3(BJ) structures, for the single steps that a search with the learned potential OrbMol-v2 found likeliest. Saddles have transition-state theory's rates, and bonds that break without one a ceiling, from rejoining at every collision. The rates are for 10 Pa of the vapour in 100 Pa of N2, and are forward ones alone, so less is lost where the products rejoin. Surfaces, chains and routes of several steps aren't counted, and can be far faster. Against 5 measured rates of silanes' and aluminium alkyls' eliminations at high pressure, the rates were off by a mean factor of 18.1 in ωB97M-V, 19.8 in PBE0-D3(BJ) and 86.0 in r²SCAN-D4. As free-energy barriers, in ωB97M-V, 8 differences between them of over 0.2 eV (0.68 on average) were 29% off, and 100% had the right sign. So ωB97M-V missed our pass mark (tenfold, with differences under 50% off and 85% right in sign). No transition metal's rate was checked, nor the slowing at low pressure. These rates aren't in the simulation.", "ZrF4": {"fastest_at_400_°C": "ZrF4 → ZrF3 + F", "log10 of a ceiling on the calculated channels' forward rate per second at 200, 300 and 400 °C": {"ωB97M-V": [-54.4, -41.9, -33.3], "PBE0-D3(BJ)": [-52.9, -40.7, -32.3], "r²SCAN-D4": [-54.2, -41.8, -33.2], "ωB97M(2)": [-54.0, -41.6, -33.0], "CCSD(T)": [-54.4, -41.8, -33.2]}, "notes_on_the_results": {"doubts": ["The splitting of Zr2F8 isn't counted as decomposition. In ωB97M-V, 6.75% of the formula units in 10 Pa are single ZrF4 at 100 °C, and 100% at 400 °C. The total lacks their reactions with each other, and the oligomers' own channels."]}}, "AlI3": {"fastest_at_400_°C": "AlI3 → AlI2 + I", "log10 of a ceiling on the calculated channels' forward rate per second at 200, 300 and 400 °C": {"ωB97M-V": [-21.0, -15.3, -11.3], "PBE0-D3(BJ)": [-20.9, -15.2, -11.2], "r²SCAN-D4": [-20.4, -14.8, -10.9], "ωB97M(2)": [-22.0, -16.1, -12.0], "CCSD(T)": [-21.9, -16.1, -12.0]}, "notes_on_the_results": {"doubts": ["The splitting of Al2I6 isn't counted as decomposition. In ωB97M-V, 14.1% of the formula units in 10 Pa are single AlI3 at 100 °C, and 100% at 400 °C. The total lacks their reactions with each other, and the oligomers' own channels."]}}, "H2": {"fastest_at_400_°C": "H2 → 2 H", "log10 of a ceiling on the calculated channels' forward rate per second at 200, 300 and 400 °C": {"ωB97M-V": [-39.8, -31.6, -25.8], "PBE0-D3(BJ)": [-38.0, -30.1, -24.5], "r²SCAN-D4": [-39.4, -31.3, -25.6], "ωB97M(2)": [-39.8, -31.6, -25.8], "CCSD(T)": [-40.2, -31.9, -26.1]}}}}, "simulated_growth": {"about": "Simulated every 25 °C. Growth is the metal's atoms a nm² in the last cycle, and counts from 0.15. It's unlimited, as in chemical vapour deposition, if it's over 30 or if a dose of the precursor by itself still deposits over a quarter as much after 200 to 1,900 s of it, on the shared steps, which lack any traps or routes that this cycle's add. That deposit may then still be changing, by tenfold or more. What one reactant deposits otherwise is named at about that share, and etching is a net loss of the metal. Such rates assume an endless supply of gas. Self-limited growth needn't be saturated, since the cycle may clear the residues that stop a reactant by itself. A window is where growth is self-limited, the metal's share of the deposit is within 9 at.% of the film's, the precursor doesn't go on depositing with its residues, and no foreign solid is named. One is named only if it's favoured at the end of every dose (in unlimited growth, of the precursor's), among the elements and the incomplete set of compounds, nearly all binary, that were calculated. The face also has to hold over one atom a nm² of each of its foreign elements, even if only in whole ligands, so a solid may be favoured within a window too. Of several, the one that gains most for each of its atoms is named, though another may be more stable. All four functionals put every checked deposition from a halide, a carbonyl or RuO4 too far uphill, by about half of its enthalpy's mean size, so a lack of growth, or etching, may be false even where they agree.", "doubt": "AlF or AlF3 or AlFI2 or ZrF3 leaves as fast as its vapour pressure in the model allows at 400 °C in rev-vdW-DF2; 175 and 450 to 575 °C in r²SCAN+rVV10; 175 to 200 and 450 to 475 °C in optB88-vdW. That rate is an upper bound, and the pressure can be several powers of ten off, so any etching, onset or end of growth there is unsure. In rev-vdW-DF2 ZrF4's dose is over 10,000 times its vapour pressure at 50 to 225 °C, so it would probably just condense there. The model doesn't let it, so any growth there may be false. In rev-vdW-DF2 at 350 to 400 °C a dose converts or removes nearly all of the main solid in the one layer within reach, so with a deeper reach it might go on. Near or below the simulated amounts of I*, DFT's layers rebuild the face or react, so their saturation is unsure, and a real face may go on reacting.", "rev-vdW-DF2": {"outcomes": {"50 to 125 °C": "no growth of ZrAl3, with solid ZrI3 favoured", "150 to 275 °C": "no growth of ZrAl3", "300 to 325 °C": "etching", "350 to 650 °C": "etching; a dose converts or removes nearly all of the main solid within reach, so the amounts may depend on that assumed depth"}, "°C": [100, 150, 200, 250, 300, 350, 400], "Zr in a cycle": [0, 0, 0, -0.0055, -0.33, -3.8, -3.8], "Al in a cycle": [-0.013, -0.0078, 0, -0.017, -0.99, -11, -11], "Zr from the precursor alone": [0, 0, 0, 0, 0, 0, 0], "still_changing_in_the_last_cycle": "150 °C", "where_the_film_loses_almost_only_Al,_which_can't_last": "75 to 125 °C", "at_275_°C_where_the_cycles_give_no_growth": {"left_on_each_nm2": {"I*": 3.8, "F*": 0.12}}}, "r²SCAN+rVV10": {"outcomes": {"50 to 150 °C": "no growth of ZrAl3, with solid AlF3 favoured", "175 to 400 °C": "no growth of ZrAl3", "425 to 450 °C": "etching", "475 to 650 °C": "etching; a dose converts or removes nearly all of the main solid within reach, so the amounts may depend on that assumed depth"}, "°C": [100, 150, 200, 250, 300, 350, 400], "Zr in a cycle": [0, 0, 0, 0, 0, 0, -0.087], "Al in a cycle": [-0.006, -0.017, 0, 0, 0, -0.0092, -0.26], "Zr from the precursor alone": [0, 0, 0, 0, 0, 0, 0], "where_the_film_loses_almost_only_Al,_which_can't_last": "100 to 150 °C", "at_400_°C_where_the_cycles_give_no_growth": {"left_on_each_nm2": {"I*": 2.2, "Al*": 0.17}}}, "optB88-vdW": {"outcomes": {"50 to 175 °C": "no growth of ZrAl3, with solid ZrI3 favoured", "200 to 250 °C": "no growth of ZrAl3", "275 to 300 °C": "etching", "325 to 650 °C": "etching; a dose converts or removes nearly all of the main solid within reach, so the amounts may depend on that assumed depth"}, "°C": [100, 150, 200, 250, 300, 350, 400], "Zr in a cycle": [0, 0, 0, -0.047, -1.8, -3.8, -3.8], "Al in a cycle": [-0.014, -0.037, 0, -0.14, -5.5, -11, -11], "Zr from the precursor alone": [0, 0, 0, 0, 0, 0, 0], "where_the_film_loses_almost_only_Al,_which_can't_last": "75 and 150 °C", "at_250_°C_where_the_cycles_give_no_growth": {"left_on_each_nm2": {"ZrI4*": 0.32, "ZrF4*": 0.32, "ZrF*": 0.24}}}, "RPBE": {"outcomes": {"50 to 225 °C": "no growth of ZrAl3", "250 to 275 °C": "etching", "300 to 650 °C": "etching; a dose converts or removes nearly all of the main solid within reach, so the amounts may depend on that assumed depth"}, "°C": [100, 150, 200, 250, 300, 350, 400], "Zr in a cycle": [0, 0, -0.018, -0.43, -3.8, -3.8, -3.8], "Al in a cycle": [0, -0.0082, -0.053, -1.3, -11, -11, -11], "Zr from the precursor alone": [0, 0, 0, 0, 0, 0, -0.0086], "still_changing_in_the_last_cycle": "50 °C", "where_the_film_loses_almost_only_Al,_which_can't_last": "125 to 150 °C", "at_225_°C_where_the_cycles_give_no_growth": {"left_on_each_nm2": {"I*": 2.0}}}, "rev-vdW-DF2, if every adsorbate crowds every other": {"50 to 275 °C": "no growth of ZrAl3", "300 to 325 °C": "etching", "350 to 650 °C": "etching; a dose converts or removes nearly all of the main solid within reach, so the amounts may depend on that assumed depth"}, "rev-vdW-DF2, if a metal atom can join or leave the film with one halogen, as at a kink": {"50 to 125 °C": "no growth of ZrAl3, with solid AlF3 favoured", "150 to 225 °C": "no growth of ZrAl3", "250 to 275 °C": "etching", "300 to 650 °C": "etching; a dose converts or removes nearly all of the main solid within reach, so the amounts may depend on that assumed depth"}}, "one_simulated_cycle": {"about": "Cycle 3 of rev-vdW-DF2's simulation at 400 °C, on each nm². Only the largest amounts are given.", "doses": [{"dose": "ZrF4", "gases_given_off_less_taken_up": {"AlF(g)": 2.3, "ZrF4(g)": -0.8, "ZrI4(g)": 0.38, "AlI3(g)": 0.2, "AlF2I(g)": 0.17, "AlFI2(g)": 0.11, "AlI(g)": 0.094}, "left_after_its_purge": {"I*": 2.0, "F*": 0.19}, "change_in_solids": {"ZrAl2(s)": 3.6, "ZrAl3(s)": -3.6, "Zr2Al3(s)": 0.16}}, {"dose": "AlI3", "gases_given_off_less_taken_up": {"AlI(g)": 23, "AlI3(g)": -15, "ZrI4(g)": 4.2, "I2(g)": 0.61, "AlFI2(g)": 0.19, "I(g)": 0.093}, "left_after_its_purge": {"I*": 5.8}, "change_in_solids": {"ZrAl2(s)": -3.6, "ZrAl3(s)": -0.18, "Zr2Al3(s)": -0.16}}, {"dose": "H2", "gases_given_off_less_taken_up": {"HI(g)": 0.97, "H2(g)": -0.49, "I2(g)": 0.086, "I(g)": 0.03}, "left_after_its_purge": {"I*": 4.7}, "change_in_solids": {}}]}, "simulated_window_up_to_400_°C": {"rev-vdW-DF2": "none", "r²SCAN+rVV10": "none", "optB88-vdW": "none", "RPBE": "none", "agreement": "No functional has one.", "rev-vdW-DF2, if every adsorbate crowds every other": "none", "rev-vdW-DF2, if the steps whose tops weren't found have no barrier": "none", "rev-vdW-DF2, if a metal atom can join or leave the film with one halogen, as at a kink": "none"}}